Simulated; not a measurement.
{"material": "amorphous SiO₂/largely crystalline HfO₂ with an oxide layer of 75% Mo and 25% Te", "family": "dipole layers between amorphous silica and largely crystalline hafnia", "design": {"dopant": "Te", "codopant": "Mo", "share": 75}, "added_cations_1e14_per_cm2": {"Mo": 5.44, "Te": 1.81}, "method": "Learned potentials made this structure. NEP89 quenched the two films, and PET-MAD relaxed them, and then, with every mass set to 25 u, melted the middle of the stack at 5000 K, held it at 3200 K for 4.5 ps, cooled it to 1400 K in 9 ps and then to 100 K, and relaxed it. r²SCAN at 500 eV (PAW, Γ point, dipole correction) then relaxed it for up to 12 steps, towards 0.12 eV/Å. Atoms tagged 0 stayed where the potentials put them, and those tagged 2 moved as one body. The undoped stacks' and crystalline oxides' values were calculated beforehand in the DFT code, with the same PAW files. A threshold shift is the vacuum step of a blank, which is the same stack with a layer of HfO₂, less this stack's.", "check_against_measurements": "This method missed its check: for six elements, differences between mean shifts were 0.32 V off, where 0.25 was allowed and predicting no change gives 0.44. That supports a large change's direction, and not its size. The other quantities are unchecked. No measured shift was compared for Mo. No measured shift was compared for Te.", "limits": "There is no silicon channel, gate metal or fixed charge, and the layer was put at the interface by hand. The potentials have no explicit long-range electrostatics. PET-MAD's energies favour large dipoles more than r²SCAN's do, so it probably exaggerates differences between layers. The slab's free faces can set its gap. The melt's height is fixed by an assumed volume for each oxide, which the added thickness mostly repeats.", "note": "This is one small glass. Its step scatters from glass to glass by 0.6 to 1.2 V, depending on the layer, so only the mean of many is a prediction. A state's shares are as the DFT code divides it among the atoms, and another division would give other shares.", "zero_of_the_shifts": "The blank only adds HfO₂ to HfO₂, which should shift nothing, yet its vacuum step lies 0.26 ± 0.05 V from that of the stack with no layer, for an unknown cause. So the zero of these shifts is unsure by about that much, and those from the blank were mostly more negative than the measured ones.", "threshold_shift_of_all_cells_V": {"mean": -0.479, "standard_error": 0.072, "cells": 123, "mean_from_the_stack_with_no_layer": -0.195}, "left_out_of_the_mean_because": "the gap was under 0.2 eV", "r2SCAN": {"vacuum_step_hafnia_less_silica_eV": -2.634, "slab_gap_eV": 0.045, "highest_filled_state_shares": {"O": 0.94, "Si": 0.06, "Hf": 0.0, "Te": 0.0, "Mo": 0.0}, "lowest_empty_state_shares": {"O": 0.38, "Si": 0.01, "Hf": 0.02, "Te": 0.03, "Mo": 0.57}, "threshold_shift_V": 1.265, "largest_force_left_eV_per_angstrom": 0.095, "dopants": {"Mo": {"effective_coordination_number": 4.01, "oxygen_bond_angstrom": 1.786, "share_of_its_oxygens_on_Si": 0.28, "share_of_its_oxygens_on_Hf": 0.48}, "Te": {"effective_coordination_number": 3.36, "oxygen_bond_angstrom": 1.935, "share_of_its_oxygens_on_Si": 0.14, "share_of_its_oxygens_on_Hf": 0.57}}, "Si_O_Si_bridges": 41, "oxygens_on_one_Si": 14, "O_O_bonds": 0}, "structure_from_the_learned_potentials": {"cell_angstrom": [10.5, 10.5, 31.0], "elements": "O O Si O O O O Si Si O O Si O O O Si O O Si Si Si O O Si O O O Si O O Si Si O O O O O Si Si O O O Si Si O O Si O O Si O O O O O O O O O Si O Si Si O O O O Si Si O O Si Hf O O O Hf Hf O O O Hf O Hf O Hf Hf O O Hf Hf O O O O Hf O O O O Hf Hf O Hf Hf O O O O O O O O O Hf Hf Hf Hf O O O O O Hf O O Hf O O O O Hf O O O Hf Hf O O O Hf O O O Te O O O Mo Mo O Mo O Mo O O O O O O O O Mo O O Mo O O Te O O O O O", "tags": "100010111010110001101101111100110011101101010001000101011110010100001000112212121111212222222122211212122112112211121222122111111112122211221221111111111111111111111111111111", "positions_angstrom": [[8.72, 2.552, 10.459], [0.514, 7.755, 8.206], [7.578, 5.099, 6.244], [5.448, 2.96, 7.598], [10.328, 0.616, 11.251], [6.96, 9.418, 6.027], [8.479, 7.144, 11.548], [8.042, 3.301, 11.662], [3.33, 0.125, 9.67], [1.35, 4.02, 5.66], [1.196, 0.018, 13.3], [0.034, 3.964, 6.644], [0.847, 2.589, 9.786], [0.894, 8.732, 11.251], [3.249, 5.728, 5.89], [6.077, 6.374, 8.498], [7.47, 6.648, 5.67], [9.765, 5.939, 9.824], [10.076, 1.713, 10.053], [3.808, 7.034, 6.654], [5.396, 4.782, 10.826], [6.586, 3.864, 11.368], [5.039, 7.69, 5.825], [7.185, 5.54, 14.725], [8.05, 8.794, 13.662], [7.087, 9.214, 10.763], [6.174, 1.108, 10.929], [4.186, 6.755, 12.732], [6.71, 7.757, 7.931], [0.316, 5.029, 7.836], [6.215, 10.338, 9.882], [1.127, 10.283, 11.685], [4.504, 6.445, 8.028], [2.979, 3.756, 7.731], [7.254, 3.95, 14.521], [2.554, 0.295, 11.083], [8.984, 4.548, 12.112], [4.164, 3.02, 8.555], [9.553, 5.899, 11.414], [6.987, 6.408, 13.384], [4.05, 3.232, 5.407], [1.792, 6.449, 9.909], [5.555, 2.891, 5.992], [0.997, 1.197, 14.377], [9.461, 0.794, 8.838], [3.743, 1.508, 8.964], [9.966, 0.881, 7.308], [4.705, 9.764, 9.848], [0.534, 10.145, 6.996], [2.902, 4.169, 6.14], [2.411, 9.718, 8.735], [6.07, 6.082, 10.08], [6.595, 4.036, 5.48], [4.529, 5.337, 12.053], [0.008, 2.388, 7.032], [4.993, 2.038, 13.197], [3.874, 6.516, 14.274], [2.895, 7.412, 12.075], [0.817, 3.089, 18.118], [0.559, 6.25, 8.846], [9.084, 4.483, 6.078], [6.239, 1.195, 12.535], [1.488, 8.949, 7.65], [4.487, 3.905, 9.858], [8.576, 0.774, 6.498], [6.12, 1.372, 5.817], [6.996, 5.216, 7.779], [7.029, 0.372, 6.753], [1.512, 7.235, 11.326], [2.605, 8.134, 6.764], [6.599, 0.377, 8.377], [6.583, 7.89, 6.306], [4.07, 0.397, 21.442], [5.522, 2.079, 21.413], [6.532, 5.74, 25.585], [1.613, 0.492, 23.779], [9.648, 4.279, 21.547], [2.724, 9.239, 24.061], [4.09, 0.967, 16.408], [9.39, 3.99, 23.58], [0.31, 0.876, 20.249], [4.496, 7.071, 16.011], [8.748, 0.322, 15.822], [3.817, 4.071, 21.398], [4.089, 2.242, 25.549], [1.756, 2.254, 19.912], [0.137, 0.488, 25.166], [4.143, 0.492, 23.585], [9.338, 2.241, 25.54], [2.727, 2.241, 24.07], [7.974, 5.739, 24.057], [9.336, 5.744, 25.536], [6.533, 9.235, 25.585], [3.309, 0.896, 19.615], [1.28, 2.24, 25.593], [5.388, 0.486, 25.17], [4.14, 3.989, 23.586], [2.904, 9.242, 21.882], [5.272, 8.772, 15.542], [6.859, 3.987, 23.778], [6.891, 9.828, 15.295], [5.387, 7.487, 25.163], [8.574, 2.303, 21.876], [5.388, 3.988, 25.171], [7.975, 2.239, 24.062], [5.851, 2.02, 18.637], [6.54, 9.897, 17.718], [1.61, 3.99, 23.779], [8.16, 5.737, 21.912], [8.039, 9.276, 21.842], [9.387, 7.488, 23.574], [6.86, 0.488, 23.775], [2.847, 5.785, 21.905], [9.21, 4.2, 19.472], [7.133, 9.28, 19.51], [0.135, 3.989, 25.168], [8.248, 2.313, 14.928], [2.724, 5.741, 24.063], [1.279, 5.742, 25.587], [9.391, 0.493, 23.578], [0.16, 6.164, 21.331], [4.138, 7.487, 23.579], [6.532, 2.236, 25.589], [4.779, 0.39, 18.227], [0.798, 3.425, 21.166], [2.948, 2.156, 21.881], [9.429, 0.362, 21.465], [2.359, 7.538, 16.495], [5.52, 4.761, 20.522], [6.446, 1.368, 15.33], [10.478, 8.612, 17.247], [0.135, 7.489, 25.16], [8.688, 8.071, 19.519], [1.606, 7.49, 23.768], [4.09, 9.237, 25.535], [7.974, 9.238, 24.055], [9.083, 7.504, 21.374], [6.124, 6.0, 15.827], [6.858, 7.489, 23.768], [1.281, 9.236, 25.585], [1.716, 7.545, 21.445], [9.339, 9.24, 25.53], [4.088, 5.742, 25.541], [7.925, 0.681, 19.984], [10.193, 0.038, 17.17], [0.435, 6.311, 12.14], [10.458, 7.734, 14.688], [8.125, 8.242, 16.155], [2.216, 8.51, 17.965], [7.164, 8.106, 12.329], [0.154, 8.85, 21.546], [5.782, 5.934, 19.142], [7.195, 5.452, 18.335], [4.274, 2.039, 14.94], [8.882, 3.201, 16.771], [0.965, 0.426, 15.835], [4.469, 6.131, 17.962], [6.042, 7.531, 19.864], [10.198, 2.147, 14.284], [1.61, 10.184, 18.103], [3.084, 3.743, 19.675], [10.369, 5.777, 17.297], [9.92, 4.137, 17.86], [7.688, 2.074, 12.814], [1.891, 7.531, 19.433], [9.574, 7.256, 16.016], [2.474, 1.978, 14.451], [6.29, 10.284, 13.288], [6.911, 2.407, 20.166], [4.449, 3.582, 15.537], [3.93, 8.91, 18.084], [5.324, 7.904, 12.391], [8.708, 5.786, 15.335], [5.402, 10.105, 20.192]]}, "structure_after_r2SCAN": {"cell_angstrom": [10.5, 10.5, 31.0], "elements": "O O Si O O O O Si Si O O Si O O O Si O O Si Si Si O O Si O O O Si O O Si Si O O O O O Si Si O O O Si Si O O Si O O Si O O O O O O O O O Si O Si Si O O O O Si Si O O Si Hf O O O Hf Hf O O O Hf O Hf O Hf Hf O O Hf Hf O O O O Hf O O O O Hf Hf O Hf Hf O O O O O O O O O Hf Hf Hf Hf O O O O O Hf O O Hf O O O O Hf O O O Hf Hf O O O Hf O O O Te O O O Mo Mo O Mo O Mo O O O O O O O O Mo O O Mo O O Te O O O O O", "tags": "100010111010110001101101111100110011101101010001000101011110010100001000112212121111212222222122211212122112112211121222122111111112122211221221111111111111111111111111111111", "positions_angstrom": [[8.869, 2.64, 10.424], [0.514, 7.755, 8.206], [7.578, 5.099, 6.244], [5.448, 2.96, 7.598], [10.347, 0.613, 11.266], [6.96, 9.418, 6.027], [8.557, 7.233, 11.553], [8.156, 3.384, 11.599], [3.333, 0.134, 9.667], [1.35, 4.02, 5.66], [1.312, 0.205, 13.32], [0.034, 3.964, 6.644], [0.986, 2.459, 9.729], [0.984, 8.777, 11.35], [3.249, 5.728, 5.89], [6.077, 6.374, 8.498], [7.47, 6.648, 5.67], [9.78, 5.955, 9.838], [10.171, 1.697, 10.025], [3.808, 7.034, 6.654], [5.442, 4.788, 10.819], [6.681, 3.891, 11.294], [5.039, 7.69, 5.825], [7.436, 5.788, 14.719], [8.125, 8.878, 13.667], [7.144, 9.284, 10.756], [6.28, 1.17, 10.922], [4.32, 6.805, 12.728], [6.71, 7.757, 7.931], [0.316, 5.029, 7.836], [6.238, 10.386, 9.887], [1.182, 10.351, 11.722], [4.504, 6.445, 8.028], [2.979, 3.756, 7.731], [7.54, 4.194, 14.622], [2.605, 0.316, 11.098], [9.033, 4.639, 12.129], [4.164, 3.02, 8.555], [9.609, 5.976, 11.427], [7.005, 6.513, 13.357], [4.05, 3.232, 5.407], [1.791, 6.486, 9.919], [5.555, 2.891, 5.992], [1.222, 1.438, 14.34], [9.461, 0.794, 8.838], [3.743, 1.508, 8.964], [9.966, 0.881, 7.308], [4.73, 9.812, 9.891], [0.534, 10.145, 6.996], [2.902, 4.169, 6.14], [2.411, 9.718, 8.735], [6.08, 6.105, 10.08], [6.595, 4.036, 5.48], [4.647, 5.355, 12.098], [0.008, 2.388, 7.032], [5.19, 2.228, 13.15], [4.12, 6.695, 14.31], [2.967, 7.362, 12.102], [1.281, 3.617, 18.071], [0.559, 6.25, 8.846], [9.084, 4.483, 6.078], [6.41, 1.327, 12.516], [1.488, 8.949, 7.65], [4.51, 3.905, 9.87], [8.576, 0.774, 6.498], [6.12, 1.372, 5.817], [6.996, 5.216, 7.779], [7.029, 0.372, 6.753], [1.578, 7.269, 11.35], [2.605, 8.134, 6.764], [6.599, 0.377, 8.377], [6.583, 7.89, 6.306], [4.488, 1.115, 21.448], [5.945, 2.773, 21.382], [7.023, 6.485, 25.605], [2.104, 1.237, 23.799], [10.092, 4.992, 21.538], [3.215, 9.984, 24.081], [4.337, 1.396, 16.439], [9.88, 4.735, 23.6], [0.718, 1.632, 20.272], [4.804, 7.312, 16.003], [9.02, 0.602, 15.79], [4.249, 4.787, 21.415], [4.58, 2.987, 25.569], [2.19, 2.976, 19.921], [0.628, 1.233, 25.186], [4.634, 1.237, 23.605], [9.829, 2.986, 25.56], [3.218, 2.986, 24.09], [8.465, 6.484, 24.077], [9.828, 6.489, 25.556], [7.024, 9.98, 25.605], [3.69, 1.567, 19.62], [1.772, 2.985, 25.613], [5.879, 1.231, 25.19], [4.631, 4.734, 23.606], [3.36, 9.962, 21.916], [5.565, 9.039, 15.668], [7.35, 4.732, 23.798], [7.157, 10.077, 15.267], [5.878, 8.232, 25.183], [9.023, 3.044, 21.894], [5.878, 4.733, 25.191], [8.466, 2.984, 24.083], [6.238, 2.629, 18.606], [6.869, 10.437, 17.76], [2.101, 4.735, 23.8], [8.631, 6.473, 21.921], [8.506, 10.006, 21.892], [9.878, 8.233, 23.594], [7.351, 1.233, 23.796], [3.325, 6.516, 21.935], [9.656, 4.705, 19.446], [7.532, 9.961, 19.546], [0.626, 4.734, 25.188], [8.508, 2.548, 14.908], [3.215, 6.486, 24.083], [1.77, 6.487, 25.607], [9.882, 1.238, 23.598], [0.616, 6.881, 21.377], [4.629, 8.232, 23.599], [7.023, 2.981, 25.609], [5.144, 0.978, 18.235], [1.267, 4.174, 21.191], [3.386, 2.886, 21.902], [9.845, 1.118, 21.48], [2.809, 7.982, 16.583], [5.99, 5.437, 20.58], [6.679, 1.613, 15.287], [10.868, 8.944, 17.152], [0.626, 8.234, 25.18], [9.168, 8.863, 19.547], [2.097, 8.235, 23.788], [4.581, 9.982, 25.556], [8.465, 9.983, 24.075], [9.562, 8.246, 21.392], [6.465, 6.266, 15.9], [7.349, 8.234, 23.788], [1.772, 9.981, 25.605], [2.176, 8.258, 21.481], [9.83, 9.985, 25.551], [4.579, 6.487, 25.561], [8.317, 1.385, 20.001], [10.468, 0.33, 17.166], [0.482, 6.37, 12.167], [10.741, 8.18, 14.597], [8.436, 8.581, 16.212], [2.569, 9.016, 18.005], [7.241, 8.198, 12.312], [0.631, 9.574, 21.565], [6.277, 6.62, 19.224], [7.688, 6.151, 18.409], [4.5, 2.336, 14.88], [9.279, 3.519, 16.776], [1.232, 0.771, 15.853], [4.938, 6.745, 18.073], [6.525, 8.205, 19.984], [10.441, 2.413, 14.248], [1.806, 10.633, 18.196], [3.538, 4.449, 19.687], [10.683, 6.152, 17.13], [10.3, 4.537, 17.804], [7.844, 2.215, 12.809], [2.305, 8.048, 19.484], [9.878, 7.61, 15.903], [2.712, 2.197, 14.376], [6.435, 10.448, 13.316], [7.292, 3.076, 20.1], [4.646, 3.927, 15.351], [4.218, 9.567, 18.229], [5.397, 8.005, 12.337], [8.991, 6.203, 15.112], [5.809, 10.784, 20.238]]}, "run_times": ["melt and quench of 2 cells with the learned potential PET-MAD, 64 runs (174 atoms): 2,649 to 7,517 s each on 4 vCPUs (AMD EPYC, Intel Xeon).", "r²SCAN relaxation, 128 runs (174 atoms): 119 to 996 s each on 16 vCPUs (AMD EPYC, Intel Xeon).", "HSE06 single point, 4 runs (174 atoms): 611 to 1,104 s each on 16 vCPUs (AMD EPYC, Intel Xeon)."]}